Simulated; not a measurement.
{"formula": "InPO4", "space_group": "Cmcm", "property": "point defect", "of": {"defect": "Sn on In's site"}, "method": {"name": "r²SCAN supercell at one k-point, searched from several starting structures in PBEsol, corrected for its size, and set against HSE06's band edges", "program": "VASP 6.6.1, with our DFT code for the band edges and the permittivity, and pydefect 0.10.1 for the correction", "known_error": "Twenty donors' levels were 0.15 eV from measured ones on average, but the seven deeper than 0.1 eV were 0.4 off and the worst 1.4; formation energies were 0.5 eV off for Schottky and Frenkel pairs, nearly all in halides, and a like calculation of neutral oxygen vacancies was 0.8 eV off."}, "notes": ["Charges from +1 to −1 were calculated, in a supercell of 96 atoms whose images lie 10.7 Å apart. There, at one mean-value k-point, away from Γ, VASP relaxed eleven defect structures with PBEsol, and then, with r²SCAN, the best at each charge that the defect held. A relaxation stops, often at its first step in the second functional, once it is predicted to gain under 4 meV more in the first or 8 meV in the second, and that gain is counted. One that runs out of steps may have up to 50 meV left. The size correction (after Kumagai and Oba) uses a static permittivity of 6.1 to 11.8 by axis.", "The remaining notes are on the crystal's structure and ground state.", "The gap in r²SCAN is typically 20 to 30% too narrow, by our tests."], "caution": "Some of these results are doubtful; see the notes after them.", "structure": {"cell": {"a": 5.334, "b": 8.029, "c": 6.813}, "sites": [["In", "4a", 0, 0, 0], ["P", "4c", 0, 0.3528, 0.25], ["O", "8f", 0, 0.2537, 0.0609], ["O", "8g", 0.239, 0.4666, 0.25]], "relaxed_in": "r²SCAN", "starting_structure": "a measured one from the Crystallography Open Database"}, "values": {"host_band_gap_eV": 4.46, "stable_charges": null, "transition_levels": [{"charges": "+1/0", "above_valence_band_eV": null, "below_conduction_band_eV": null}, {"charges": "0/-1", "above_valence_band_eV": null, "below_conduction_band_eV": null}], "formation_energy_with_fermi_level_at_valence_band_top_eV": {"+1": -2.46, "0": null, "-1": 4.86}, "formation_energy_with_fermi_level_in_mid_gap_eV": null, "growth_for_these_energies": {"favours_the_defect": "most", "chemical_potentials_from_elements_at_0_K_eV": {"Sn": -0.75, "In": -1.46}, "in_equilibrium_with": ["solid SnPO₄ (structure by analogy)"]}, "unpaired_electrons": {"+1": 0, "0": 1, "-1": 0}}, "ground_state": {"method": "r²SCAN", "program": "our DFT code", "energy_above_hull_meV_per_atom": 0, "magnetic_order": "none"}, "notes_on_the_results": {"notes": ["Aligned by the mean electrostatic potential, HSE06's valence-band top lies 0.84 eV below r²SCAN's, and its conduction-band bottom 0.30 eV above r²SCAN's, whose gap is 3.32 eV with the supercell's settings. Unless it is said below, a deep level stays put while those edges move, so its depth changes by that edge's shift.", "The charges' crossing (+1/−1) lies 3.66 eV above the valence-band top.", "At a charge of +1, it has 6 O at 2.01 to 2.12 Å, where In had 6 O at 2.08 to 2.22 Å. At a charge of −1, it has 6 O at 2.34 to 2.46 Å, where In had 6 O at 2.08 to 2.22 Å. At a charge of 0 the defect has the localised electron. 45% of its orbital is on one Sn, with 43% in all on six O nearby. The Sn's 6 bonds to O, of 2.01 to 2.12 Å, lengthen by between 0.13 and 0.16 Å.", "The following capture's numbers are only for information, and aren't settled, since the energy of one of its two charges isn't. At a charge of 0 the defect can capture a hole from the valence-band top, which frees 3.17 eV. The atoms then move, by 2.6 amu^½ Å in mass-weighted distance, and give 1.58 eV to phonons, so the emission peaks at 1.59 eV. Of that relaxation, 0.41 eV is the correction for the cell's size, mostly for the ions' polarisation beyond it. The motion and its forces are only those within the cell. By the forces that set off that motion, the phonons' mean energy is 74 meV, and so the Huang–Rhys factor is 21. That makes the band 0.81 eV wide at half its height in the cold, and 0.85 eV at 300 K. The two states' parabolas cross 0.40 eV up, which is the classical barrier to capture without light. Any error in HSE06's gap passes into these energies.", "At a charge of 0 the electron is loosely trapped. In our tests such ones came out up to 1.1 eV deeper than in HSE06, so that charge's energy and levels aren't settled. That charge may be the lowest in mid-gap, so the energy there isn't settled.", "These numbers aren't settled, and are only for information. The charges that came out stable are +1, 0 and −1. With the Fermi level at the valence-band top, the formation energy came out at 0.71 eV at a charge of 0. A localised carrier's energy is from an orbital of the distorted cell without it, and moves with its band edge from r²SCAN to HSE06. Counted from the valence-band top, the runs put the level (+1/0) at 3.17 eV and the level (0/−1) at 4.15 eV. In mid-gap the formation energy came out at −0.23 eV.", "O₂ is taken as no richer than at 1000 K and 1 bar, and all else is at 0 K. With the Fermi level less than 2.46 eV above the valence-band top its energy is below zero, so it would form until it had pushed the Fermi level back.", "Only the nearest neighbours are listed, so longer bonds may be left out. HSE06 often makes so wide a gap too narrow, by a few tenths of an eV or, in the widest, by over 2 eV, so levels may lie further from one edge or both than is given, and one just inside the true gap may be missed. The edges' error also passes into the formation energies of charged states, and of those with a shallow or localised carrier."]}, "run_times": {"this_property": ["Our DFT code, r²SCAN single point (12 atoms, 60 k-points): 4 s on 4 vCPUs (AMD EPYC).", "Our DFT code, HSE06 single point with band energies (12 atoms, 48 k-points, bands at 1 k-point): 19 s on 16 vCPUs (AMD EPYC).", "Our DFT code, r²SCAN single point with band energies (12 atoms, 180 k-points, bands at 4 k-points): 6 s on 4 vCPUs (AMD EPYC).", "Our DFT code, r²SCAN DFPT Γ-point phonons, permittivity and Born charges with their ground state (12 atoms, 60 k-points, further k-points of its own for the field's response): 15 s on 16 vCPUs (AMD EPYC).", "pydefect, finite-size charge corrections, 14 runs: 2 to 5 s each on 4 vCPUs, summing to 42 s.", "Its runs, timed or not, include those on the perfect crystal, and any on an element, but not those behind its hull of competing phases."]}}